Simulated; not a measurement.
{"formula": "MnAlBr5", "space_group": "C2/c", "property": "relaxed structure and formation energy", "method": {"name": "r²SCAN+U+rVV10 (U = 1.7 eV on Mn)", "program": "dft", "known_error": "On oxides and halides with a U in our tests, it missed measured formation enthalpies by 0.03 eV per atom and volumes by 2% on average. Its competing phases and elements may have used any of our builds. Put on one zero, their energies agreed within 0.13 meV per atom in nine of ten, but about one magnetic run in fifty ended in another state."}, "notes": ["A learned potential took the relaxation's first steps, and DFT finished it. No distortion of lower symmetry was looked for, except any that an order of spins or orbitals brings, so the crystal may be unstable against one.", "The hull is built from a list of measured and predicted phases of these elements, in the same method. Most of those were relaxed by a learned potential and then loosely by DFT, which in a few left the potential's cell as it was.", "The energies of the metals with a U, and of O₂, F₂ and Cl₂, each have a shift that is fitted to measured formation enthalpies.", "A label such as Br1 counts that element's sites, in the structure's order.", "The formation energy is relative to Mn's fitted energy, fcc Al and solid Br₂.", "Our list of phases has no other structure of this formula, so none was compared.", "In our tests on five chlorides and bromides, the gap in r²SCAN with a U was up to 1.5 eV too narrow.", "r²SCAN+U+rVV10 can choose the wrong magnetic order, or give one to a crystal that really has none."], "values": {"formation_energy_eV_per_atom": -1.183, "energy_above_hull_meV_per_atom": 68, "band_gap_eV": 3.61, "gap_is_direct": false, "least_direct_gap_eV": 3.68, "density_g_per_cm3": 3.69, "volume_Å3_per_atom": 30.94, "magnetic_order": "antiferromagnetic", "kind_of_order_is_decided_in_this_method": true, "net_moment_μB_per_formula_unit": 0.0, "dimensions_of_bonding": 3, "is_polar": false, "nearest_neighbours_Å": {"Al–Br": 2.31, "Mn–Br": 2.59}, "neighbours": {"Mn": "6 Br (2 at 2.59, 2 at 2.74 and 2 at 2.77 Å) [MnBr₆ octahedron, angles 83 to 97°]", "Al": "4 Br (2 at 2.31 and 2 at 2.32 Å) [AlBr₄ tetrahedron, angles 100 to 117°]", "Br1": "2 Mn at 2.59 Å (145° apart)", "Br2": "1 Al at 2.31 Å and 1 Mn at 2.77 Å (Al–Br–Mn 132°)", "Br3": "1 Al at 2.32 Å and 1 Mn at 2.74 Å (Al–Br–Mn 129°)"}, "lowest_mixture_of_other_formulas": [{"formula": "AlBr3", "space_group": "C2/m", "share_of_atoms": 0.571, "formation_energy_eV_per_atom": -1.246, "structure_is_by_analogy": true}, {"formula": "MnBr2", "space_group": "P-3m1", "share_of_atoms": 0.429, "formation_energy_eV_per_atom": -1.259, "structure_is_from": "the Materials Project"}], "energy_above_that_mixture_meV_per_atom": 68}, "structure": {"cell": {"a": 10.175, "b": 9.811, "c": 9.873, "beta": 118.48}, "sites": [["Mn", "4a", 0, 0, 0], ["Al", "4e", 0, 0.4, 0.25], ["Br", "4e", 0, 0.9204, 0.25], ["Br", "8f", 0.0264, 0.2764, 0.4603], ["Br", "8f", 0.1991, 0.4486, 0.8402]], "relaxed_in": "r²SCAN+U+rVV10 (U = 1.7 eV on Mn)", "before_relaxation": {"source": "a calculated one from the Alexandria database", "space_group": "C2/c", "cell": {"a": 10.381, "b": 10.479, "c": 9.838, "beta": 118.33}, "sites": [["Mn", "4a", 0, 0, 0], ["Al", "4e", 0, 0.3812, 0.25], ["Br", "4e", 0, 0.9273, 0.25], ["Br", "8f", 0.0114, 0.2627, 0.4559], ["Br", "8f", 0.196, 0.4743, 0.8428]]}}, "notes_on_the_results": {"notes": ["Through its 6 Br, Mn shares corners with 2 Mn (Mn–Br–Mn 145°) and 4 Al. Through its 4 Br, Al shares corners with 4 Mn.", "The AlBr₃ in the mixture lies 26 meV per atom below a measured form, which is in space group P2_1/c (COD 1557154).", "Occupations of the d shells' natural orbitals, out of 1 for each spin, with U = 1.7 eV on Mn: Mn, majority 1.00 × 3, 0.99 × 2 and minority 0.11, 0.07, 0.03 × 2, 0.02.", "The band gap is indirect, from the zone-boundary point k = (0, 0, 0.5) to Γ. The least direct gap lies at Γ. Here k is in the reciprocal axes of the conventional cell."]}, "run_times": {"relaxation_and_ground_state": ["The learned potential PET-OMat, first guess at the structure, which DFT may not use (14 atoms): 8 s on 4 vCPUs (Intel Xeon).", "r²SCAN+U+rVV10 single point, 8 runs (spin-polarised): from 5 s (14 atoms, 16 k-points, light settings) to 25 s (14 atoms, 96 k-points) on 16 vCPUs, summing to 81 s.", "r²SCAN+U+rVV10 single point, 3 runs (14 atoms, spin-polarised, light settings): from 10 s (16 k-points) to 12 s (18 k-points) on 4 vCPUs (AMD EPYC), summing to 33 s.", "r²SCAN+U+rVV10 relaxation (14 atoms, 32 k-points, spin-polarised, 7 steps): 16 s on 16 vCPUs (AMD EPYC).", "r²SCAN+U+rVV10 single point with band energies, 3 runs (14 atoms, 96 k-points, spin-polarised): from 16 s (bands at 15 k-points) to 35 s (bands at 121 k-points) on 16 vCPUs (AMD EPYC), summing to 77 s.", "Together these used 49 vCPU-minutes."]}}